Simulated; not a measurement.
{"formula": "K2ZnSb(SH)S3", "space_group": "P-1", "property": "band gap", "method": {"name": "HSE06, without phonons or spin–orbit coupling, but for the values that name the coupling", "program": "dft", "known_error": "In our tests on 150 semiconductors to which it gave 1 to 4 eV, HSE06 missed the measured gap by 0.3 eV on average, and was up to about 1 eV too narrow in ionic ones."}, "notes": ["HSE06's band edges were sought on its k-mesh, at points where the ground state's bands lie at or near their edges, and where its own levels pointed to a narrower gap. So a place that symmetry doesn't fix is usually taken from those bands, and is only rough.", "The change that spin–orbit coupling makes to the gap is from HSE06 made self-consistent with it.", "Coordinates of k are in the reciprocal axes of the conventional cell."], "structure": {"cell": {"a": 7.101, "b": 7.383, "c": 8.703, "alpha": 78.2, "beta": 89.04, "gamma": 86.51}, "sites": [["K", "2i", 0.205, 0.154, 0.0563], ["K", "2i", 0.268, 0.8866, 0.5828], ["Zn", "2i", 0.2617, 0.6241, 0.2147], ["Sb", "2i", 0.2523, 0.395, 0.6188], ["H", "2i", 0.4009, 0.6319, 0.9069], ["S", "2i", 0.0062, 0.8049, 0.2948], ["S", "2i", 0.2192, 0.6129, 0.9501], ["S", "2i", 0.3041, 0.3216, 0.3589], ["S", "2i", 0.4956, 0.1804, 0.7573]], "relaxed_in": "r²SCAN", "starting_structure": "a calculated one from the Open Quantum Materials Database"}, "values": {"band_gap_eV": 3.69, "gap_type": "indirect", "valence_top_at": "near k = (0.02, 0.17, 0.34)", "conduction_bottom_at": "zone-boundary point k = (0, 0.5, 0)", "least_direct_gap_eV": 3.79, "least_direct_gap_at": "zone-boundary point k = (0, 0.5, 0)", "band_gap_with_spin_orbit_eV": 3.66, "least_direct_gap_with_spin_orbit_eV": 3.76}, "ground_state": {"method": "r²SCAN", "program": "dft", "energy_above_hull_meV_per_atom": 0, "band_gap_eV": 3.14, "band_gap_with_spin_orbit_eV": 3.11, "magnetic_order": "none"}, "run_times": {"this_property": ["HSE06 single point with band energies, 2 runs (18 atoms): 20 s (12 k-points, bands at 2 k-points) and 34 s (18 k-points, bands at 10 k-points) on 16 vCPUs (AMD EPYC).", "HSE06+SOC single point with band energies (18 atoms, 12 k-points, bands at 2 k-points): 1.8 min on 32 vCPUs (AMD EPYC).", "Together these used 71 vCPU-minutes."]}}